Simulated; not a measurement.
{"formula": "Y2AuSi", "space_group": "P2_1/m", "property": "plasma frequency and Fermi velocity", "method": {"name": "r²SCAN", "program": "The DFT code and BoltzTraP2 26.3.1", "known_error": "In our tests on 28 metals, its plasma frequencies missed the measured ones by 13% in the median and were mostly too high, most of all in the magnets Fe and FeSn, at 1.7 and 2.6 times the measured."}, "notes": ["BoltzTraP2 interpolated the bands from 818 irreducible k-points. The sums over the Fermi surface are at 300 K, without spin–orbit coupling. The plasma frequency is Drude's, unscreened. All electrons are taken to have one mean free path λ, which isn't calculated. Correlations that make electrons heavier are left out."], "structure": {"cell": {"a": 5.807, "b": 4.232, "c": 8.125, "beta": 110.52}, "sites": [["Y", "2e", 0.217, 0.25, 0.4272], ["Y", "2e", 0.2206, 0.25, 0.9307], ["Au", "2e", 0.6602, 0.25, 0.7898], ["Si", "2e", 0.6588, 0.25, 0.2898]], "relaxed_in": "r²SCAN", "starting_structure": "a calculated one from the Alexandria database"}, "values": {"plasma_frequency_eV": 3.0, "rms_fermi_velocity_1e5_m_per_s": 3.32, "resistivity_times_mean_free_path_1e-16_ohm_m2": 19.7, "lowest_plasma_frequency_eV": 1.89, "highest_plasma_frequency_eV": 4.27, "resistivity_times_mean_free_path_along_best_axis_1e-16_ohm_m2": 10.6, "resistivity_times_mean_free_path_along_worst_axis_1e-16_ohm_m2": 43.6}, "ground_state": {"method": "r²SCAN", "program": "dft", "energy_above_hull_meV_per_atom": 43, "magnetic_order": "none"}, "notes_on_the_results": {"notes": ["The plasma frequency is 4.27 eV at 8° from c, 2.30 at 8° from the normal to the bc plane and 1.89 along b, with a root mean square of 3.00. On their own k-mesh, these sums have 0.73 states per eV and atom at the Fermi level.", "The resistivity times λ is 10.6 × 10⁻¹⁶ Ω m² at 11° from c, 28.5 at 11° from the normal to the bc plane and 43.6 along b, with a harmonic mean of 19.7."]}, "run_times": {"this_property": ["r²SCAN single point with band energies, 5 runs (8 atoms, 240 k-points): from 10 s (bands at 303 k-points) to 26 s (bands at 320 k-points) on 16 vCPUs (Intel Xeon), summing to 88 s.", "BoltzTraP2, band interpolation and Boltzmann transport, 3 runs (8 atoms, 6 bands): from 2 s (112 irreducible k-points) to 3 s (818 irreducible k-points) on 4 vCPUs (AMD EPYC), summing to 7 s.", "Together these used 24 vCPU-minutes."]}}